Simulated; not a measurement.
{"material": "HfO2 with Sc on 3.12% of the cation sites and V on 3.12% of the cation sites, stress-free", "series": ["HfO2 with 1 Sc on cation sites and 1 X on cation sites, in a cell of 32 formula units, stress-free: the element X changes", "Fluorite oxides with 1 Sc on cation sites and 1 V on cation sites, in a cell of 32 formula units, stress-free: the host changes", "HfO2 with 1 X on cation sites and 1 V on cation sites, in a cell of 32 formula units, stress-free: the element X changes", "HfO2 with n Sc on cation sites and n V on cation sites, in a cell of 32 formula units, stress-free: the number n changes"], "method": "Plane-wave PAW DFT in our DFT code, with static nuclei, in a neutral periodic cell of 32 formula units, Hf30ScVO64. Structures were searched with the learned potential PET-MAD, which also proposed the steps, and relaxed on r²SCAN+rVV10's forces at the k-point (¼, ¼, ¼). Values in r²SCAN, PBEsol and LDA are each relaxed again in that functional, on its own lattice, and HSE06's are single points on the r²SCAN+rVV10 structures. Energies, gaps and charges are taken on four k-points that include Γ, after a search for lower electronic states, which also tries spin in the main method, and in the others if the gap is narrow. A gap is between the last filled and the first empty level there, a defect's included. The smooth cutoff is centred at 570 eV, or 510 eV in HSE06. The cell's edges are free and its angles held. The polar phase's long axis is a, its polar and spacer layers alternate along b, and its polar axis is c. Space groups are those of the pure oxides. The starting state was tested for a plateau by relaxing its atoms further, towards 0.001 eV/Å, and then its cell if they moved, and any fall of over 0.5 meV per formula unit was kept. The reversed states and any minimum on a route weren't tested so. The cations are in one fixed quasi-random arrangement. Coordinations are Hoppe's effective ones, with their weighted bond lengths. The dopants' and vacancies' sites aren't searched again in the reversed state, so it can differ in energy. Uniform reversal is a climbing elastic band on which the rows of anions along c are held in step, as is the ions' net shift along a and b. The atoms are otherwise free. A barrier is its top over the starting state. That top wasn't tested for a second unstable direction, so a lower way may lie beside it. The polarisation is half the charge that a reversal moves along c, by Berry phases. Those phases, and the images' and the reversed state's energies, are at (¼, ¼, ¼). The steepest slope is the field along c at which the band's own path would run downhill throughout. Nothing is relaxed in a field, so it only estimates the intrinsic coercive field. Real films switch by nuclei and moving walls, at lower fields. The free path holds no atoms, and its barrier depends on the cell's size. It was searched with PET-MAD, on which its way between the saddles rests. The other methods have only the saddle that is highest in the main one.", "known_errors": ["The checks against measurements give mean differences, for r²SCAN+rVV10 unless another method is named. Our marks were set beforehand. A value's is in brackets, and changes between compositions or stresses have to be within 50% of their size, with 80% going the right way.", "The polarisation by the tetragonal route, against spontaneous ones inferred from Y-doped HfO2 films: 12% off on 3 values (mark 20%). This met our marks.", "That polarisation, against √3 times the remanent one of (111) HfO2 films with Ce, Y or Zr: 2.1 times as large on 5 values (mark 20%); the changes are 46% off; 2 of 2 go the right way. This missed our marks. A remanent value counts only the part of a film that is polar and switches.", "The steepest slope of a uniform reversal's energy against its polarisation, on the route where it's least, against the coercive fields along c of (111) HfO2 films with Ce, Y or Zr: 7.7 times as large on 5 values (mark 50%). This missed our marks. Films switch by nuclei and moving walls.", "Barriers have no measured values. Other dopants weren't checked, nor the effects of vacancies or strain.", "VASP's r²SCAN+rVV10 differs by 4% on 22 barriers (of 74 meV per formula unit on average).", "In undoped crystals, on 24 barriers (of 106 meV per formula unit on average), the differences from the RPA are 5% for r²SCAN+rVV10, 7% for r²SCAN, 5% for PBEsol, 9% for LDA and 12% for HSE06.", "The free path is searched twice, the second time harder, and the lower sound one is kept. ", "Our DFT code warns that the Berry phases' mesh is coarse, but 2×2×4 k-points changed 15 polarisations by 0.3% at most.", "Another quasi-random arrangement of the dopants changed 48 uniform barriers by 11% on average, and 37 meV per formula unit at most."], "starting_state": {"r²SCAN+rVV10": {"a_b_c_A": [5.241, 5.008, 5.039], "volume_per_cation_site_A3": 33.07, "by_element": {"Sc": {"coordination": 6.6, "bond_A": 2.154, "bader_charge_e": 2.13}, "Hf": {"coordination": 6.7, "bond_A": 2.126, "bader_charge_e": 2.73}, "V": {"coordination": 4.9, "bond_A": 1.856, "bader_charge_e": 2.36}, "O": {"coordination": 3.3, "bond_A": 2.113, "bader_charge_e": -1.35}}, "mean_anion_shifts_from_fluorite_A": {"tetragonal_along_a": 0.364, "polar_along_c": 0.27, "antipolar_along_c": 0.28}}, "gap_eV": {"r²SCAN+rVV10": 1.87, "HSE06": 3.02}}, "uniform_reversal": {"by the tetragonal structure": {"motion": "The threefold oxygens go back through their fluorite sites, and the same layers end polar.", "barrier_meV_per_formula_unit": {"r²SCAN+rVV10": 57.9, "r²SCAN": 61.0, "PBEsol": 55.2, "LDA": 57.1, "HSE06": 49.7}, "polarisation_uC_per_cm2": {"r²SCAN+rVV10": 50.3, "r²SCAN": 47.7, "PBEsol": 50.8, "LDA": 54.6}, "steepest_slope_as_a_field_there_and_back_MV_per_cm": {"r²SCAN+rVV10": [16.0, 15.8], "r²SCAN": [18.1, 15.8], "PBEsol": [16.2], "LDA": [16.3, 15.9]}, "reversed_state's_energy_meV_per_formula_unit": {"r²SCAN+rVV10": -1.1, "r²SCAN": -1.2, "PBEsol": -0.7, "LDA": -0.5}, "r²SCAN+rVV10": {"tetragonal_minimum": "yes", "anions'_mean_travel_against_the_cations_A": 0.538, "effective_charge_of_an_anion_over_that_travel_e": -1.93, "images": {"charge_switched_uC_per_cm2": [0.0, 7.2, 13.9, 21.0, 29.5, 39.8, 52.8, 63.6, 71.6, 80.3, 87.4, 93.8, 100.6], "energy_meV_per_formula_unit": [0.0, 9.2, 30.1, 50.3, 57.9, 52.2, 45.8, 51.2, 55.1, 46.8, 27.2, 7.5, -1.1], "largest_force_left_eV_per_A": 0.03}}, "top": {"r²SCAN+rVV10": {"a_b_c_A": [5.213, 5.045, 5.049], "volume_per_cation_site_A3": 33.2, "by_element": {"Sc": {"coordination": 6.2, "bond_A": 2.139, "bader_charge_e": 2.14}, "Hf": {"coordination": 6.3, "bond_A": 2.12, "bader_charge_e": 2.74}, "V": {"coordination": 4.0, "bond_A": 1.757, "bader_charge_e": 2.33}, "O": {"coordination": 3.1, "bond_A": 2.098, "bader_charge_e": -1.35}}, "mean_anion_shifts_from_fluorite_A": {"tetragonal_along_a": 0.311, "polar_along_c": 0.105, "antipolar_along_c": 0.089}}, "gap_eV": {"r²SCAN+rVV10": 2.51, "HSE06": 3.65}}}, "with the layers changing roles": {"motion": "The spacer layers turn polar as the polar ones turn into spacers. Halfway is the Pbcn structure, or the tetragonal one where the antipolar shift vanishes.", "barrier_meV_per_formula_unit": {"r²SCAN+rVV10": 70.4, "r²SCAN": 44.8, "PBEsol": 69.1, "LDA": 112.0, "HSE06": 31.6}, "HSE06_along_the_band": {"about": "The r²SCAN+rVV10 top is image 4, where the start is 0. HSE06 was run on each inner image whose r²SCAN+rVV10 energy over the start is positive and exceeds 80% of HSE06's at that top, and its highest counts as its top. Its own path wasn't relaxed.", "energy_by_image_meV_per_formula_unit": {"2": 21.5, "3": 31.6, "4": 28.0, "5": 3.5, "6": -15.5, "7": 2.6, "8": 28.3, "9": 31.4, "10": 20.9}}, "another_way": "In r²SCAN+rVV10 this band keeps an antipolar shift halfway, as the Pbcn structure does. A second band to the same state, begun by the tetragonal structure, has a barrier of 64.8 meV per formula unit. So this route's other values aren't for the lowest way to that state.", "polarisation_uC_per_cm2": {"r²SCAN+rVV10": 50.4, "r²SCAN": 47.7, "PBEsol": 51.0, "LDA": 54.6}, "steepest_slope_as_a_field_there_and_back_MV_per_cm": {"r²SCAN+rVV10": [14.5, 14.8], "r²SCAN": [15.0, 15.3], "PBEsol": [14.0, 14.2], "LDA": [19.2, 19.6]}, "reversed_state's_energy_meV_per_formula_unit": {"r²SCAN+rVV10": -0.8, "r²SCAN": -1.0, "PBEsol": -0.7, "LDA": -0.5}, "antipolar_shift_near_halfway_A": {"r²SCAN+rVV10": 0.4, "r²SCAN": 0.4, "PBEsol": 0.4, "LDA": 0.39}, "r²SCAN+rVV10": {"anions'_mean_travel_against_the_cations_A": 0.538, "effective_charge_of_an_anion_over_that_travel_e": -1.93, "images": {"charge_switched_uC_per_cm2": [0.0, 9.6, 19.6, 28.3, 35.6, 45.1, 50.5, 56.1, 65.6, 72.2, 81.0, 91.2, 100.8], "energy_meV_per_formula_unit": [0.0, 13.4, 42.6, 63.8, 70.5, 59.5, 49.6, 58.7, 70.2, 64.3, 42.7, 12.6, -0.8], "largest_force_left_eV_per_A": 0.06}}, "top": {"r²SCAN+rVV10": {"a_b_c_A": [5.511, 4.977, 5.109], "volume_per_cation_site_A3": 35.03, "by_element": {"Sc": {"coordination": 5.9, "bond_A": 2.117, "bader_charge_e": 2.14}, "Hf": {"coordination": 5.8, "bond_A": 2.083, "bader_charge_e": 2.74}, "V": {"coordination": 4.8, "bond_A": 1.834, "bader_charge_e": 2.38}, "O": {"coordination": 2.9, "bond_A": 2.07, "bader_charge_e": -1.35}}, "mean_anion_shifts_from_fluorite_A": {"tetragonal_along_a": 0.491, "polar_along_c": 0.088, "antipolar_along_c": 0.321}}, "gap_eV": {"r²SCAN+rVV10": 2.46, "HSE06": 3.62}}}, "across the cation planes": {"motion": "The threefold oxygens go on through a plane of cations, by the Pbcm structure. That moves charge the opposite way to the other two routes.", "barrier_meV_per_formula_unit": {"r²SCAN+rVV10": 157.4, "r²SCAN": 173.1, "PBEsol": 158.7, "LDA": 152.2, "HSE06": 191.4}, "polarisation_uC_per_cm2": {"r²SCAN+rVV10": 71.7, "r²SCAN": 73.6, "PBEsol": 71.2, "LDA": 69.9}, "steepest_slope_as_a_field_there_and_back_MV_per_cm": {"r²SCAN+rVV10": [16.0, 15.9], "r²SCAN": [16.8, 16.6], "PBEsol": [16.6, 16.5], "LDA": [17.0, 17.2]}, "reversed_state's_energy_meV_per_formula_unit": {"r²SCAN+rVV10": -0.9, "r²SCAN": -1.0, "PBEsol": -0.7, "LDA": -0.6}, "r²SCAN+rVV10": {"anions'_mean_travel_against_the_cations_A": 0.722, "effective_charge_of_an_anion_over_that_travel_e": -2.05, "images": {"charge_switched_uC_per_cm2": [0.0, 8.6, 19.6, 34.1, 51.9, 71.4, 91.5, 109.6, 123.9, 134.9, 143.3], "energy_meV_per_formula_unit": [0.0, 9.7, 38.7, 85.9, 135.3, 157.4, 134.5, 85.1, 38.2, 9.0, -0.9], "largest_force_left_eV_per_A": 0.07}}, "top": {"r²SCAN+rVV10": {"a_b_c_A": [5.247, 4.959, 4.938], "volume_per_cation_site_A3": 32.12, "by_element": {"Sc": {"coordination": 5.8, "bond_A": 2.12, "bader_charge_e": 2.12}, "Hf": {"coordination": 6.2, "bond_A": 2.114, "bader_charge_e": 2.72}, "V": {"coordination": 5.2, "bond_A": 1.879, "bader_charge_e": 2.34}, "O": {"coordination": 3.0, "bond_A": 2.089, "bader_charge_e": -1.34}}, "mean_anion_shifts_from_fluorite_A": {"tetragonal_along_a": 0.366, "polar_along_c": 0.616, "antipolar_along_c": 0.616}}, "gap_eV": {"r²SCAN+rVV10": 2.0, "HSE06": 3.06}}}}, "easiest_uniform_route": {"r²SCAN+rVV10": "by the tetragonal structure", "r²SCAN": "with the layers changing roles", "PBEsol": "by the tetragonal structure", "LDA": "by the tetragonal structure", "HSE06": "with the layers changing roles", "note": "r²SCAN+rVV10 counts the second band with the layers changing roles. The other methods have only the first bands."}, "lowest_free_path_found": {"search": "PET-MAD relaxed 14 paths, towards 3 reversed states. The one that was kept, by its r²SCAN+rVV10 top, began as the route by the tetragonal structure, taken as a moving front. It has 2 high summits in PET-MAD, of which r²SCAN+rVV10 refined 1. No path began from the second, lower band with the layers changing roles, which might have led to a lower one.", "barrier_meV_per_formula_unit": {"r²SCAN+rVV10": 52.6, "PBEsol": 49.6, "LDA": 52.0}, "r²SCAN+rVV10": {"barrier_eV_per_cell": 1.68, "barrier_over_the_lowest_uniform_one": 0.91, "rows_of_oxygen_at_the_top": {"under a fifth of the way": 2, "on their way": 6, "over four fifths of the way": 0}}, "top": {"r²SCAN+rVV10": {"a_b_c_A": [5.21, 5.046, 5.053], "volume_per_cation_site_A3": 33.22, "by_element": {"Sc": {"coordination": 6.0, "bond_A": 2.125, "bader_charge_e": 2.14}, "Hf": {"coordination": 6.4, "bond_A": 2.122, "bader_charge_e": 2.74}, "V": {"coordination": 4.0, "bond_A": 1.745, "bader_charge_e": 2.33}, "O": {"coordination": 3.1, "bond_A": 2.1, "bader_charge_e": -1.35}}, "mean_anion_shifts_from_fluorite_A": {"tetragonal_along_a": 0.311, "polar_along_c": 0.101, "antipolar_along_c": 0.09}}, "gap_eV": {"r²SCAN+rVV10": 2.58, "HSE06": 3.73}}}, "changes": {"from": "HfO2, stress-free", "the barrier to uniform reversal by the tetragonal structure, in meV per formula unit": {"r²SCAN+rVV10": -27.7, "r²SCAN": -23.6, "PBEsol": -24.6, "LDA": -21.8, "HSE06": -30.5, "methods_agree_on_the_sign": "yes"}, "the barrier to uniform reversal with the layers changing roles, in meV per formula unit": {"r²SCAN+rVV10": -22.4, "r²SCAN": -20.7, "PBEsol": -21.2, "LDA": -22.6, "HSE06": -20.4, "methods_agree_on_the_sign": "yes"}, "the barrier to uniform reversal across the cation planes, in meV per formula unit": {"r²SCAN+rVV10": -10.3, "r²SCAN": -8.9, "PBEsol": -11.8, "LDA": -14.0, "HSE06": -8.7, "methods_agree_on_the_sign": "yes"}, "the barrier on the lowest free path found, in meV per formula unit": {"methods_agree_on_the_sign": "yes", "note": "The two paths lead to different reversed states, by different routes, which the methods can rank differently."}, "the polarisation that reverses by the tetragonal structure, in μC/cm²": {"r²SCAN+rVV10": -3.6, "r²SCAN": -4.5, "PBEsol": -3.6, "LDA": -2.3, "methods_agree_on_the_sign": "yes"}, "the polarisation that reverses across the cation planes, in μC/cm²": {"r²SCAN+rVV10": 3.5, "r²SCAN": 4.3, "PBEsol": 3.5, "LDA": 2.5, "methods_agree_on_the_sign": "yes"}}, "r²SCAN+rVV10_structure_at_the_top_by_the_tetragonal_structure": {"cell_A": [[10.427, 0.0, 0.0], [0.0, 10.091, 0.0], [0.0, 0.0, 10.098]], "fractional_positions": {"Sc": "0.0155 0.9968 0.0140", "Hf": "0.0088 0.0068 0.5116; 0.9870 0.2396 0.2530; 0.9974 0.2470 0.7619; 0.0053 0.4973 0.0119; 0.9973 0.5046 0.5143; 0.9909 0.7471 0.2656; 0.9971 0.7530 0.7698; 0.2429 0.0023 0.2624; 0.2426 0.0014 0.7623; 0.2469 0.2488 0.0146; 0.2593 0.2454 0.5120; 0.2410 0.5036 0.7604; 0.2594 0.7497 0.0166; 0.2537 0.7415 0.5069; 0.4992 0.0081 0.0118; 0.5051 0.9995 0.5085; 0.5018 0.2508 0.2664; 0.4887 0.2499 0.7646; 0.5112 0.5123 0.0049; 0.5141 0.4974 0.5099; 0.5037 0.7532 0.2548; 0.4866 0.7466 0.7541; 0.7450 0.0044 0.2551; 0.7441 0.0053 0.7616; 0.7548 0.2453 0.0039; 0.7598 0.2451 0.5110; 0.7454 0.5038 0.2573; 0.7476 0.5061 0.7608; 0.7575 0.7582 0.0051; 0.7561 0.7534 0.5141", "V": "0.2392 0.4986 0.2687", "O": "0.1436 0.1231 0.1433; 0.1049 0.1464 0.3941; 0.1490 0.1347 0.6426; 0.1050 0.1400 0.8948; 0.0891 0.3681 0.1427; 0.1701 0.4031 0.3978; 0.0919 0.3871 0.6472; 0.1577 0.3908 0.9016; 0.1640 0.6099 0.1561; 0.0960 0.6444 0.4041; 0.1468 0.6394 0.6496; 0.1035 0.6387 0.9059; 0.1036 0.8644 0.1517; 0.1630 0.8963 0.4115; 0.0851 0.8945 0.6596; 0.1612 0.8853 0.9024; 0.3945 0.1421 0.1352; 0.3554 0.1086 0.3896; 0.3978 0.1176 0.6371; 0.3498 0.1184 0.8897; 0.3274 0.3890 0.1777; 0.4181 0.3469 0.4229; 0.3373 0.3596 0.6652; 0.4083 0.3608 0.9206; 0.4113 0.6439 0.1183; 0.3398 0.6012 0.3666; 0.3948 0.6174 0.6216; 0.3537 0.6192 0.8788; 0.3512 0.8823 0.1518; 0.4114 0.8460 0.4106; 0.3349 0.8599 0.6561; 0.4100 0.8621 0.9054; 0.6447 0.1395 0.1395; 0.6055 0.1264 0.3868; 0.6471 0.1314 0.6366; 0.6000 0.1378 0.8903; 0.5797 0.3985 0.1587; 0.6626 0.3804 0.3996; 0.5910 0.3862 0.6580; 0.6604 0.3934 0.9059; 0.6569 0.6352 0.1311; 0.5967 0.6235 0.3773; 0.6473 0.6279 0.6297; 0.6059 0.6396 0.8784; 0.5961 0.8932 0.1493; 0.6576 0.8815 0.3968; 0.5898 0.8828 0.6501; 0.6569 0.8969 0.9051; 0.8907 0.1105 0.1332; 0.8545 0.1176 0.3855; 0.8991 0.1257 0.6333; 0.8517 0.1285 0.8767; 0.8360 0.3598 0.1493; 0.9152 0.3658 0.3963; 0.8428 0.3737 0.6432; 0.9068 0.3709 0.8951; 0.9073 0.6087 0.1472; 0.8463 0.6189 0.3927; 0.8982 0.6248 0.6433; 0.8542 0.6219 0.8915; 0.8416 0.8551 0.1613; 0.9113 0.8658 0.4080; 0.8393 0.8679 0.6556; 0.9058 0.8700 0.9052"}}, "run_times": ["tighter r²SCAN+rVV10 relaxations of the phases in our DFT code, 15 runs (96 atoms): 63 to 211 s each on 8 vCPUs (AMD EPYC 9755).", "one route's r²SCAN+rVV10 relaxations and elastic bands in our DFT code, with starts and steps from PET-MAD, 4 runs (96 atoms): 717 to 1,075 s each on 8 vCPUs (AMD EPYC 9755).", "a search for paths with PET-MAD, and its r²SCAN+rVV10 saddles in our DFT code, 2 runs (96 atoms): 1,182 to 1,838 s each on 16 vCPUs (AMD EPYC 9755, Intel Xeon 6975P-C).", "r²SCAN+rVV10 single points in our DFT code, with a search for lower electronic states and Bader charges (96 atoms): 3,041 s on 8 vCPUs (AMD EPYC 9755).", "the phases, bands and saddle relaxed again in r²SCAN, in our DFT code, with steps from PET-MAD (96 atoms): 3,060 s on 8 vCPUs (AMD EPYC 9755).", "tighter r²SCAN relaxations of the phases in our DFT code (96 atoms): 350 s on 8 vCPUs (AMD EPYC 9755).", "r²SCAN single points in our DFT code, with a search for lower electronic states (96 atoms): 1,137 s on 8 vCPUs (AMD EPYC 9755).", "the phases, bands and saddle relaxed again in PBEsol, in our DFT code, with steps from PET-MAD (96 atoms): 2,059 s on 8 vCPUs (AMD EPYC 9755).", "tighter PBEsol relaxations of the phases in our DFT code (96 atoms): 344 s on 8 vCPUs (AMD EPYC 9755).", "PBEsol single points in our DFT code, with a search for lower electronic states (96 atoms): 261 s on 8 vCPUs (AMD EPYC 9755).", "the phases, bands and saddle relaxed again in LDA, in our DFT code, with steps from PET-MAD (96 atoms): 2,048 s on 8 vCPUs (AMD EPYC 9755).", "tighter LDA relaxations of the phases in our DFT code (96 atoms): 327 s on 8 vCPUs (AMD EPYC 9755).", "LDA single points in our DFT code, with a search for lower electronic states (96 atoms): 249 s on 8 vCPUs (AMD EPYC 9755).", "HSE06 single points in our DFT code, with a search for lower electronic states, 2 runs (96 atoms): 84 to 105 s each on one H100.", "r²SCAN+rVV10 single points in our DFT code, with a search for lower electronic states and Berry phases (96 atoms): 2,938 s on 8 vCPUs (AMD EPYC 9755).", "r²SCAN single points in our DFT code, with a search for lower electronic states and Berry phases (96 atoms): 2,923 s on 8 vCPUs (AMD EPYC 9755).", "PBEsol single points in our DFT code, with a search for lower electronic states and Berry phases (96 atoms): 778 s on 8 vCPUs (AMD EPYC 9755).", "LDA single points in our DFT code, with a search for lower electronic states and Berry phases (96 atoms): 695 s on 8 vCPUs (AMD EPYC 9755).", "r²SCAN+rVV10 single points in our DFT code, with a search for lower electronic states, 3 runs (96 atoms): 214 to 417 s each on 8 vCPUs (AMD EPYC 9755)."]}